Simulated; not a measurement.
{"formula": "MgAg2In", "space_group": "P6_3/mmc", "property": "electric field gradients and quadrupole couplings", "method": {"name": "r²SCAN", "program": "dft", "known_error": "In our tests on 74 crystals, 83 quadrupole couplings of various elements lay typically 10% from the measured ones, and within 25% four times in five, though small ones can be far off."}, "notes": ["The gradients are for atoms at rest. Vzz is the tensor's principal value of largest size. A coupling is the size of eQVzz/h, for the isotope's tabulated quadrupole moment Q (Stone, IAEA, INDC(NDS)-0833, 2021).", "Spin–orbit coupling is left out, which can move the gradients at and beside In. In our tests it moved some heavy elements' by next to nothing, and Bi's in Bi₂Se₃ by over half."], "caution": "Some of these results are doubtful; see the notes after them.", "structure": {"cell": {"a": 4.662, "c": 8.542}, "sites": [["Mg", "2c", "1/3", "2/3", 0.25], ["Ag", "4f", "1/3", "2/3", 0.5883], ["In", "2a", 0, 0, 0]], "relaxed_in": "r²SCAN", "starting_structure": "a calculated one from the Open Quantum Materials Database"}, "values": {"sites": {"Mg": {"Vzz_1e21_V_per_m2": -0.63, "asymmetry": 0.0, "isotope": "25Mg", "quadrupole_coupling_size_MHz": 3.02, "highest_NQR_line_MHz": 0.907}, "Ag": {"Vzz_1e21_V_per_m2": -2.38, "asymmetry": 0.0}, "In": {"Vzz_1e21_V_per_m2": 19.1, "asymmetry": 0.0, "Vzz_axis": "along c", "isotope": "115In", "quadrupole_coupling_size_MHz": 356, "highest_NQR_line_MHz": 59.3}}}, "ground_state": {"method": "r²SCAN", "program": "dft", "energy_above_hull_meV_per_atom": 27, "magnetic_order": "none"}, "notes_on_the_results": {"notes": ["By Löwdin's projections, In's p orbital along the axis of Vzz holds 0.79 electrons, and the two across it 1.06 each on average. These counts move charge from anions to cations, so they compare only between sites with like neighbours, and to about 0.03 electron. In our tests such counts followed large changes of a gradient, but not always those of about 10%.", "At Mg and Ag, a coarser mesh of k-points may change the gradient by up to a quarter, or by 0.04 × 10²¹ V/m² where it is small.", "The remaining notes are on the crystal's structure and ground state.", "The crystal lies 27 meV per atom above another structure of this formula, one from the Materials Project in space group Fm-3m."]}, "run_times": {"this_property": ["r²SCAN single point with electric field gradients (8 atoms, 3,000 k-points): 10 s on 16 vCPUs (Intel Xeon).", "r²SCAN single point with electric field gradients (8 atoms, 1,568 k-points): 33 s on 4 vCPUs (Intel Xeon).", "r²SCAN single point (8 atoms, 726 k-points): 13 s on 4 vCPUs (Intel Xeon).", "Together these used 5.7 vCPU-minutes."]}}